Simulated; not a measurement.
{"formula": "MnCoSn4", "space_group": "I422", "property": "magnetocrystalline anisotropy and orbital moments", "method": {"name": "r²SCAN with spin–orbit coupling, in the projected form, by second variation, summed by tetrahedra", "program": "dft", "known_error": "On 20 ferromagnetic metals in our tests, given their measured structures and orders, it had the measured easy direction for 16 and the anisotropy constant within a factor of two for 10, but another order can reverse its sign. r²SCAN has no unique form for spins that can tilt. On 60 random magnets with small cells, in the DFT code but with smearing, older PAW data and coarser k-meshes, the spin–orbit part in its multicollinear form, which we trust less, differed from the projected form's by a median of 21%, and had the other sign for 6. In the projected form, second variation came within 10% of self-consistent runs for 56 of the 58 of those that had both."}, "notes": ["The anisotropy is for 0 K, and includes the dipolar energy. We haven't tested the orbital moments against measurements.", "The remaining notes are on the crystal's structure and ground state.", "r²SCAN puts the magnetic metals Cr, Fe and Co too low in energy beside many of their compounds, so one that has been made can seem unstable, most of all where that element is among its competing phases. r²SCAN puts grey tin, the reference for Sn, about 0.1 eV per atom too far below white tin, the metal (against the real difference in Mehl et al., arXiv:2010.07168). So a metal's formation energy can be about 0.1 eV too high for each Sn atom, as our fit to measured intermetallics also finds, with a wide scatter. That changes its energy above the hull only where elemental Sn is a competing phase.", "r²SCAN can give a metal moments that are too large, or that the real one lacks, and can choose the wrong order."], "caution": "Some of these results are doubtful; see the notes after them.", "structure": {"cell": {"a": 6.593, "c": 5.366}, "sites": [["Mn", "2a", 0, 0, 0], ["Co", "2b", 0, 0, 0.5], ["Sn", "8j", 0.3383, 0.8383, 0.25]], "relaxed_in": "r²SCAN", "starting_structure": "a calculated one from the Materials Project"}, "values": {"anisotropy_constant_MJ_per_m3": 0.22, "anisotropy_energy_meV_per_magnetic_atom": 0.079, "easy_axis": "c", "direction_is_clear_of_the_k_point_error": true, "orbital_moments_μB": {"spins along c": {"Mn": 0.025, "Co": 0.089}, "spins along a": {"Mn": 0.032, "Co": 0.091}}}, "ground_state": {"method": "r²SCAN", "program": "dft", "energy_above_hull_meV_per_atom": 126, "magnetic_order": "antiferromagnetic"}, "notes_on_the_results": {"notes": ["In the calculated order, spins are parallel out to 2.68 Å, and opposed in all of the Co–Mn pairs at 4.66 Å and in 4/5 of the Co–Co pairs at 5.38 Å. The real crystal's pattern can be another.", "Spin–orbit coupling is added to the collinear state by second variation. In r²SCAN the spin moments within atomic spheres are Mn ±3.28, Co ±1.45 μB. The magnetic atoms are taken to be those of Mn and Co.", "The easy axis is c. Spins at right angles to it, along a, cost 0.079 meV per magnetic atom more, so K = 0.218 MJ/m³, to within about 0.027 from the k-points and how they are summed.", "In meV per magnetic atom, the energy along a less that along c is made of +0.015 from spin–orbit coupling in second variation with smearing, +0.020 from removing the smearing and +0.045 from the dipolar fields between the atoms (without a sample's shape). Half the change in each element's spin–orbit energy is Mn −0.081, Co −0.040, Sn +0.123. That splits what two elements cause together equally between them, and would add up to the first part if second order were exact. The shares leave out what removing the smearing adds, so they are at best a rough guide to which element causes the anisotropy.", "Orbital moments are means over a site's atoms, projected on orthogonalised (Löwdin) atomic orbitals, in second variation, and positive where parallel to the atom's spin.", "The elements' parts nearly cancel, so second variation may be far off a self-consistent result.", "The dipolar part is summed over the spin density of the run without spin–orbit coupling. It leaves out each atom's field on itself, taking an atom to be all the points that lie nearest to it. With touching spheres as the atoms, it would be +0.044 meV per magnetic atom, in place of +0.045.", "In its projected form, r²SCAN sees the spin density only along the direction that is being tested, so a tilt of the spins away from that direction has no exchange field.", "By the DFT code's own check, second variation's spin–orbit part may be off even in sign, through terms of higher order in the coupling or too coarse a k-mesh.", "The finest k-mesh has 1,792 points. The directions' energies are summed on it by tetrahedra, which have no smearing but converge more slowly with the k-mesh. The density, the spin and orbital moments and the elements' shares have a Gaussian smearing of 0.1 eV. The PAW data and the cutoff, of 561 eV, are the defaults of the DFT code."]}, "run_times": {"this_property": ["r²SCAN single point (12 atoms, 224 k-points, spin-polarised): 54 s on 4 vCPUs (Intel Xeon).", "NumPy and SciPy, dipolar sum over the spin density: 8 s on 4 vCPUs (Intel Xeon).", "r²SCAN single point with force-theorem magnetic anisotropy, continued from the converged state (12 atoms, 224 k-points, 1,792-point k-mesh for the non-self-consistent bands, spin-polarised): 11 min on 4 vCPUs (Intel Xeon).", "Together these used 49 vCPU-minutes."]}}